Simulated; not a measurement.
{"formula": "C4H6N2O", "space_group": "Fdd2", "property": "refractive index and optical absorption", "method": {"name": "r²SCAN+rVV10 by independent particles, moved to HSE06's gap, without excitons, local fields, phonons or spin–orbit coupling", "program": "dft", "known_error": "In our tests on three crystals of molecules or rare-gas atoms the refractive index was 6 to 9% too high, partly because their relaxed cells are denser than the measured ones."}, "notes": ["Local fields, which are strong in a molecule or a molecular ion, would lower the index most along its bonds, and can halve the birefringence, though they hardly changed a carbonate's.", "The onsets rest on HSE06's gap, which is too narrow in such crystals, and leave out excitons, which lower a real edge and so take back much of that error, or reverse it. In our two tests, that gap lay 0.3 and 0.4 eV above the measured edge of absorption.", "The remaining notes are on the crystal's structure and ground state.", "In a crystal of molecules, the gap in r²SCAN+rVV10 was typically 35 to 45% narrower than by G₀W₀ in our tests."], "structure": {"cell": {"a": 11.741, "b": 16.549, "c": 9.431}, "sites": [["C", "16b", -0.0017, 0.1847, 0], ["C", "16b", 0.0412, 0.1854, 0.5501], ["C", "16b", 0.0818, 0.1005, 0.5535], ["C", "16b", 0.0801, 0.2517, 0.4744], ["H", "16b", 0.0486, 0.0669, 0.4625], ["H", "16b", 0.0537, 0.0701, 0.6501], ["H", "16b", 0.1184, 0.3279, 0.1636], ["H", "16b", 0.0756, 0.3474, 0.7976], ["H", "16b", 0.1048, 0.4336, 0.3894], ["H", "16b", 0.0962, 0.0043, 0.1564], ["O", "16b", 0.0025, 0.1114, 0.9573], ["N", "16b", 0.0525, 0.2927, 0.1224], ["N", "16b", 0.0791, 0.2151, 0.0882]], "relaxed_in": "r²SCAN+rVV10", "starting_structure": "a measured one from the Crystallography Open Database"}, "values": {"refractive_index_at_long_wavelengths": 1.68, "electronic_permittivity": 2.82, "refractive_index_at_589_nm": 1.71, "refractive_index_at_589_nm_by_polarisation": {"along a": 1.69, "along b": 1.82, "along c": 1.62}, "birefringence_at_long_wavelengths": 0.19, "birefringence_at_589_nm": 0.206, "abbe_number": 33, "onset_of_direct_absorption_at_1_per_μm_eV": 5.1, "onset_above_band_gap_eV": 0.01, "onset_of_direct_absorption_at_10_per_μm_eV": 5.29, "direct_absorption_at_589_nm_per_μm": 0, "efficiency_of_an_ideal_solar_cell_0.5_μm_thick_by_direct_absorption_percent": 0.0}, "ground_state": {"method": "r²SCAN+rVV10", "program": "dft", "energy_above_hull_meV_per_atom": 198, "magnetic_order": "none"}, "notes_on_the_results": {"notes": ["Every transition is moved up by 0.92 eV, which makes the least direct gap 5.09 eV, as in HSE06. That is also its band gap.", "The transition across r²SCAN+rVV10's least direct gap, at Γ, is weak: its Kane energy 2|p|²/m is 0.53 eV, as a mean over polarisations (0.00 along a, 0.00 along b and 1.6 along c). The first transition at that point whose mean Kane energy is 1 eV or more lies 0.75 eV higher.", "Some polarisation reaches 1 per μm at 5.09 eV, and at 5.26 eV all of them do, a spread of 0.17 eV. By axis, it is first reached at 5.26 eV along a, 5.26 eV along b and 5.09 eV along c.", "Up to 12 eV, the mean ε₂, smoothed by 0.1 eV, has peaks of 3.0 at 5.6 eV, 4.2 at 6.7 eV, 1.7 at 7.8 eV and 2.0 at 9.0 eV.", "The remaining notes are on the crystal's structure and ground state.", "Its volume ends 7% smaller than in the measured structure from which it began. The calculation leaves out thermal and zero-point expansion.", "Another structure of this formula, in space group C2/c, made of separate C₄H₆ON₂ molecules whose atoms are bonded differently, lies 5 meV per atom below the crystal."]}, "run_times": {"this_property": ["HSE06 single point with band energies (52 atoms, 16 k-points, bands at 2 k-points): 41 s on 16 vCPUs (AMD EPYC).", "r²SCAN+rVV10 single point with independent-particle optics (52 atoms, 45 k-points, 193 bands, k·p interpolation between the k-points): 34 s on 16 vCPUs (AMD EPYC).", "r²SCAN+rVV10 single point with independent-particle optics (52 atoms, 45 k-points, 1 k-point for the optics, 76 empty bands): 26 s on 16 vCPUs (AMD EPYC).", "Together these used 27 vCPU-minutes."]}}